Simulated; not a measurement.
{"formula": "Rb2CaInBr5", "space_group": "Cmc2_1", "property": "electric field gradients and quadrupole couplings", "method": {"name": "r²SCAN+rVV10", "program": "dft", "known_error": "In our tests on 74 crystals, 83 quadrupole couplings of various elements lay typically 10% from the measured ones, and within 25% four times in five, though small ones can be far off."}, "notes": ["The gradients are for atoms at rest. Vzz is the tensor's principal value of largest size. A coupling is the size of eQVzz/h, for the isotope's tabulated quadrupole moment Q (Stone, IAEA, INDC(NDS)-0833, 2021). A site's number counts its element's sites in the structure's order.", "Spin–orbit coupling is left out, which can move the gradients at and beside In. In our tests it moved some heavy elements' by next to nothing, and Bi's in Bi₂Se₃ by over half.", "The remaining notes are on the crystal's structure and ground state.", "The gap of a halide in r²SCAN+rVV10 is typically 25 to 35% too narrow, by our tests."], "caution": "Some of these results are doubtful; see the notes after them.", "values": {"sites": {"Rb1": {"Vzz_1e21_V_per_m2": -4.73, "asymmetry": 0.32, "isotope": "87Rb", "quadrupole_coupling_size_MHz": 15.3, "highest_NQR_line_MHz": 7.76}, "Rb2": {"Vzz_1e21_V_per_m2": -2.52, "asymmetry": 0.55, "isotope": "87Rb", "quadrupole_coupling_size_MHz": 8.15, "highest_NQR_line_MHz": 4.27}, "Ca": {"Vzz_1e21_V_per_m2": -1.6, "asymmetry": 0.68, "isotope": "43Ca", "quadrupole_coupling_size_MHz": 1.58, "highest_NQR_line_MHz": 0.321}, "In": {"Vzz_1e21_V_per_m2": -6.82, "asymmetry": 0.15, "isotope": "115In", "quadrupole_coupling_size_MHz": 127, "highest_NQR_line_MHz": 21.2}, "Br1": {"Vzz_1e21_V_per_m2": 3.74, "asymmetry": 0.65, "Vzz_axis": "at 52° to its shortest bond (to Ca)", "isotope": "79Br", "quadrupole_coupling_size_MHz": 27.9, "highest_NQR_line_MHz": 14.9}, "Br2": {"Vzz_1e21_V_per_m2": -6.52, "asymmetry": 0.58, "Vzz_axis": "at 77° to its shortest bond (to Ca)", "isotope": "79Br", "quadrupole_coupling_size_MHz": 48.7, "highest_NQR_line_MHz": 25.7}, "Br3": {"Vzz_1e21_V_per_m2": -3.09, "asymmetry": 0.16, "Vzz_axis": "along c", "isotope": "79Br", "quadrupole_coupling_size_MHz": 23.1, "highest_NQR_line_MHz": 11.6}, "Br4": {"Vzz_1e21_V_per_m2": 4.6, "asymmetry": 0.93, "Vzz_axis": "towards a neighbouring Ca", "isotope": "79Br", "quadrupole_coupling_size_MHz": 34.4, "highest_NQR_line_MHz": 19.5}, "Br5": {"Vzz_1e21_V_per_m2": -2.75, "asymmetry": 0.42, "Vzz_axis": "along a", "isotope": "79Br", "quadrupole_coupling_size_MHz": 20.5, "highest_NQR_line_MHz": 10.6}}}, "structure": {"cell": {"a": 4.36, "b": 19.778, "c": 15.322}, "sites": [["Rb", "4a", 0, 0.0803, 0], ["Rb", "4a", 0, 0.1409, 0.3466], ["Ca", "4a", 0, 0.2273, 0.6144], ["In", "4a", 0, 0.4588, 0.1942], ["Br", "4a", 0, 0.0907, 0.5623], ["Br", "4a", 0, 0.2526, 0.986], ["Br", "4a", 0, 0.3017, 0.2383], ["Br", "4a", 0, 0.3663, 0.6631], ["Br", "4a", 0, 0.4931, 0.8817]], "relaxed_in": "r²SCAN+rVV10", "starting_structure": "a calculated one from the Alexandria database"}, "ground_state": {"method": "r²SCAN+rVV10", "program": "dft", "energy_above_hull_meV_per_atom": 68, "magnetic_order": "none"}, "notes_on_the_results": {"notes": ["By Löwdin's projections, Br1's p orbital along the axis of Vzz holds 1.81 electrons, and the two across it 1.83 each on average; Br2's p orbital along the axis of Vzz holds 1.91 electrons, and the two across it 1.85 each on average; Br4's p orbital along the axis of Vzz holds 1.82 electrons, and the two across it 1.91 each on average. These counts move charge from anions to cations, so they compare only between sites with like neighbours, and to about 0.03 electron. In our tests an imbalance of under 0.2 electron followed the gradient poorly.", "Where the asymmetry is near 1, Vzz's sign and axis say little."]}, "run_times": {"this_property": ["r²SCAN+rVV10 single point with electric field gradients (18 atoms, 80 k-points): 30 s on 16 vCPUs (Intel Xeon).", "r²SCAN+rVV10 single point (18 atoms, 80 k-points): 38 s on 16 vCPUs (Intel Xeon).", "Together these used 18 vCPU-minutes."]}}